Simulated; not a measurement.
{"formula": "KSmTe2", "space_group": "R-3m", "property": "phonon spectrum", "method": {"name": "harmonic phonons by finite displacements in r²SCAN+rVV10", "program": "Our DFT code for the forces and phonopy 4.13 for the interpolation, with our own scripts for the force constants and sums", "known_error": "In our tests of r²SCAN on insulators without moments, the highest optical frequency at Γ, without any longitudinal shift, was typically 1.3% from the measured one (91 crystals) and the entropy at 298 K 1.2% (62), with nine in ten within about 6 and 4%, but one soft polar mode was 30% too low."}, "notes": ["The force constants are from frozen waves at 8 distinct wavevectors, on a superlattice that is at least 18 Å across.", "The LO–TO splitting is from Born charges and ε∞ found by perturbation theory in our DFT code with r²SCAN.", "The optical frequencies at Γ are without the shift of the longitudinal modes.", "The sums over the modes are given whether or not the crystal survives to each temperature, and leave out anharmonicity and thermal expansion.", "The sums also lack the part of the 4f electrons that are held in the core.", "An instability between the calculated wavevectors could be missed, as could a weak one to a uniform strain.", "The Debye temperature is that of a Debye spectrum with the same mean frequency, and can lie far from the usual one, which rests on the sound waves.", "The dispersion's lines are in the reciprocal axes of the conventional cell, and run from Γ up to the wave that doubles the primitive cell. A point with * is interpolated, which is least sure for the lowest branches, and can make a real mode imaginary. At ζ = 0 the longitudinal modes have their shift for that direction.", "Wavevectors q are in the reciprocal axes of the conventional cell.", "Our tests of these vibrations against measurement had no crystal with a partly filled 4f shell in the core.", "The values leave out spin–orbit coupling.", "The remaining notes are on the crystal's structure and ground state.", "Sm is calculated as trivalent, with its 4f electrons held in the core, so their moment and levels are left out. Its PAW file is pslibrary's, regenerated with an added f projector that was set by agreement with VASP.", "Sm's empty 4f level may really lie below the conduction band, and narrow the gap.", "The gap in r²SCAN+rVV10 is typically 20 to 30% too narrow, by our tests.", "With spin–orbit coupling a gap in r²SCAN+rVV10 is usually too narrow, so it needn't be nearer the real one than the gap without.", "The ground state's values with spin–orbit coupling are our DFT code's without it, plus the changes that VASP finds in r²SCAN, since our DFT code can't add it with our PAW files that hold 4f electrons in the core."], "caution": "The crystal's structure or ground state is in some doubt; see the notes after the results.", "values": {"has_imaginary_modes": false, "highest_frequency_cm-1": 170, "optical_frequencies_at_gamma_cm-1": [92, 92, 95, 95, 114, 114, 118, 134, 151], "highest_longitudinal_frequency_at_gamma_cm-1": 170, "frequencies_at_zone_boundary_cm-1": {"q = (0, 0, 3/2)": [31, 31, 45, 75, 75, 99, 104, 104, 114, 114, 162, 165], "q = (0, 1/2, 1)": [47, 50, 71, 93, 94, 98, 103, 117, 119, 132, 134, 147], "q = (1/2, 0, 1/2)": [57, 57, 78, 82, 92, 100, 106, 116, 117, 130, 138, 143]}, "dispersion_cm-1": {"(ζ, 0, 0)": {"ζ = 0": [0, 0, 0, 92, 95, 95, 96, 114, 118, 134, 151, 163], "ζ = 3/8*": [53, 53, 72, 78, 95, 105, 106, 110, 117, 131, 136, 150], "ζ = 3/4": [32, 36, 55, 92, 95, 100, 111, 117, 121, 132, 135, 143], "ζ = 9/8*": [28, 36, 44, 75, 86, 103, 105, 110, 114, 126, 151, 160], "ζ = 3/2": [47, 50, 71, 93, 94, 98, 103, 117, 119, 132, 134, 147]}, "(ζ, ζ, 0)": {"ζ = 0": [0, 0, 0, 92, 95, 95, 96, 114, 118, 134, 151, 163], "ζ = 1/6*": [38, 51, 66, 86, 88, 103, 106, 112, 128, 129, 136, 150], "ζ = 1/4": [49, 60, 68, 96, 98, 100, 112, 113, 126, 129, 135, 137], "ζ = 1/3*": [55, 71, 72, 87, 95, 107, 108, 121, 127, 128, 130, 136], "ζ = 1/2": [47, 50, 71, 93, 94, 98, 103, 117, 119, 132, 134, 147]}, "(0, 0, ζ)": {"ζ = 0": [0, 0, 0, 92, 92, 95, 95, 114, 114, 118, 150, 170], "ζ = 3/8*": [11, 11, 15, 88, 88, 98, 98, 114, 114, 115, 152, 170], "ζ = 3/4*": [20, 20, 29, 82, 82, 102, 102, 109, 114, 114, 155, 169], "ζ = 9/8*": [28, 28, 40, 77, 77, 102, 104, 104, 114, 114, 159, 167], "ζ = 3/2": [31, 31, 45, 75, 75, 99, 104, 104, 114, 114, 162, 165]}}, "density_of_states": {"bin_width_cm-1": 10, "percent_of_modes": [0, 0, 1, 3, 6, 7, 4, 5, 8, 11, 11, 13, 11, 12, 5, 2, 0]}, "mean_frequency_cm-1": 100, "mean_frequency_by_element_cm-1": {"K": 114, "Sm": 95, "Te": 94}, "debye_temperature_of_the_mean_frequency_K": 191, "widest_gap_cm-1": 0, "zero_point_energy_meV_per_atom": 18.5, "vibrational_free_energy_meV_per_atom": {"50 K": 17, "100 K": 10, "200 K": -20, "298 K": -61, "600 K": -233, "1000 K": -520}, "vibrational_entropy_J_per_K_mol_atoms": {"50 K": 7.8, "100 K": 19.9, "200 K": 35.6, "298 K": 45.2, "600 K": 62.5, "1000 K": 75.2}, "isochoric_heat_capacity_J_per_K_mol_atoms": {"50 K": 13.3, "100 K": 20.8, "200 K": 23.8, "298 K": 24.4, "600 K": 24.8, "1000 K": 24.9}, "isochoric_specific_heat_at_298_K_J_per_g_K": 0.22, "mean_on_site_force_constant_N_per_m": {"K": 31, "Sm": 94, "Te": 74}, "rms_displacement_along_one_axis_at_298_K_Å": {"K": 0.139, "Sm": 0.107, "Te": 0.108}, "rms_displacement_along_one_axis_at_0_K_Å": {"K": 0.064, "Sm": 0.039, "Te": 0.041}, "rms_displacement_by_axis_at_298_K_Å": {"K": {"c": 0.129, "perpendicular to c": 0.144}, "Sm": {"c": 0.118, "perpendicular to c": 0.102}, "Te": {"c": 0.109, "perpendicular to c": 0.107}}}, "structure": {"cell": {"a": 4.53, "c": 24.323}, "sites": [["K", "3a", 0, 0, 0], ["Sm", "3b", 0, 0, 0.5], ["Te", "6c", 0, 0, 0.2386]], "relaxed_in": "r²SCAN+rVV10", "starting_structure": "a calculated one from the Materials Project"}, "ground_state": {"method": "r²SCAN+rVV10", "program": "our DFT code", "energy_above_hull_meV_per_atom": 0, "magnetic_order_without_4f_moments": "none"}, "notes_on_the_results": {"notes": ["The zone's boundary is listed only where a wave doubles the cell. The softest mode there has 56% of its kinetic energy on Te and 44% on Sm, and moves the atoms mostly perpendicular to c. Sm moves furthest.", "The spectrum has no gap wider than 6 cm⁻¹.", "The remaining notes are on the crystal's structure and ground state.", "The ground state's band edges weren't searched for again with spin–orbit coupling, so its gap with that may be too wide."]}, "run_times": {"this_property": ["Our DFT code, r²SCAN+rVV10 single point, 7 runs (4 atoms, 256 k-points): 10 to 29 s each on 4 vCPUs (AMD EPYC), summing to 2.7 min.", "Our DFT code, r²SCAN+rVV10 single point, 27 runs: from 13 s (8 atoms, 128 k-points) to 36 s (16 atoms, 64 k-points) on 16 vCPUs (AMD EPYC), summing to 10 min.", "Our DFT code, r²SCAN DFPT permittivity and Born charges with their ground state (4 atoms, 108 k-points, 864-point k-mesh for the field's response in a reduced basis, 1,176-point k-mesh for the sum of the electric susceptibility): 3.9 min on 4 vCPUs (AMD EPYC).", "phonopy, phonon spectrum and thermal properties from given force constants (4 atoms): 2 s on 4 vCPUs (AMD EPYC).", "phonopy, phonon density of states from given force constants (4 atoms): 2 s on 4 vCPUs (AMD EPYC).", "phonopy, phonon dispersion from given force constants (4 atoms): 2 s on 4 vCPUs (AMD EPYC).", "Together these used 3.2 vCPU-hours."]}}